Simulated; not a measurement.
{"formula": "V5Sb4", "space_group": "I4/m", "property": "electric field gradients and quadrupole couplings", "method": {"name": "r²SCAN", "program": "dft", "known_error": "In our tests on 74 crystals, none a known magnet or with a U, 83 quadrupole couplings lay typically 10% from the measured ones, but small ones can be far off, and in four salts with nearly degenerate d orbitals Fe's Mössbauer splittings were mostly 1.6 to 3 times too large."}, "notes": ["The gradients are for atoms at rest. Vzz is the tensor's principal value of largest size. A coupling is the size of eQVzz/h, for the isotope's tabulated quadrupole moment Q (Stone, IAEA, INDC(NDS)-0833, 2021). A site's number counts its element's sites in the structure's order.", "Spin–orbit coupling is left out, which can move the gradients at and beside Sb. In our tests it moved some heavy elements' by next to nothing, and Bi's in Bi₂Se₃ by over half.", "The gradients are those of the magnetic state, whose order, uneven filling of the orbitals or slight distortion can give a site a gradient or an asymmetry that the structure's symmetry forbids. Where it makes a site's atoms differ, the largest is given. An NQR line leaves out the hyperfine field of that order, which would split it.", "The remaining notes are on the crystal's structure and ground state.", "r²SCAN can give a metal moments that are too large, or that the real one lacks, and can choose the wrong order.", "r²SCAN's large moments on V made several metals' volumes over 5% too large in our tests."], "caution": "Some of these results are doubtful; see the notes after them.", "structure": {"cell": {"a": 10.223, "c": 3.531}, "sites": [["V", "2a", 0, 0, 0], ["V", "8h", 0.31, 0.3916, 0], ["Sb", "8h", 0.0695, 0.2779, 0]], "relaxed_in": "r²SCAN", "starting_structure": "a calculated one from the Materials Project"}, "values": {"sites": {"V1": {"Vzz_1e21_V_per_m2": -1.69, "asymmetry": 0.0, "isotope": "51V", "quadrupole_coupling_size_MHz": 2.12, "highest_NQR_line_MHz": 0.455}, "V2": {"Vzz_1e21_V_per_m2": -1.78, "asymmetry": 0.97, "isotope": "51V", "quadrupole_coupling_size_MHz": 2.24, "highest_NQR_line_MHz": 0.432}, "Sb": {"Vzz_1e21_V_per_m2": -15.6, "asymmetry": 0.0, "Vzz_axis": "at right angles to c", "isotope": "121Sb", "quadrupole_coupling_size_MHz": 205, "highest_NQR_line_MHz": 61.5}}}, "ground_state": {"method": "r²SCAN", "program": "dft", "energy_above_hull_meV_per_atom": 65, "magnetic_order": "ferrimagnetic"}, "notes_on_the_results": {"notes": ["By Löwdin's projections, Sb's p orbital along the axis of Vzz holds 1.34 electrons, and the two across it 1.19 each on average. These counts move charge from anions to cations, so they compare only between sites with like neighbours, and to about 0.03 electron. So small an imbalance says little about the gradient.", "At V1 and V2, a coarser mesh of k-points may change the gradient by up to a quarter, or by 0.04 × 10²¹ V/m² where it is small.", "Where the asymmetry is near 1, Vzz's sign and axis say little."]}, "run_times": {"this_property": ["r²SCAN single point with electric field gradients, 2 runs (9 atoms, spin-polarised): 25 s (1,029 k-points) and 2.0 min (2,187 k-points) on 16 vCPUs.", "r²SCAN single point (9 atoms, 648 k-points, spin-polarised): 41 s on 16 vCPUs (Intel Xeon).", "Together these used 49 vCPU-minutes."]}}